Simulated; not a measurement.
{"step": "Ti(CH2)(CH3)* → Ti(CH3)* + CH2*", "face": "C54-TiSi₂(131)", "about": "Part of a network of reactions for the thermal atomic layer deposition of TiSi2 on itself. The slab was cut from the crystal at rev-vdW-DF2's lattice (a = 4.805, b = 8.267, c = 8.541 Å), and is 7.5 Å thick, with its lowest 50% of atoms held and Si and Ti outermost. In rev-vdW-DF2 its surface energy is 10% above that of the lowest face that was tried, (111), at chemical potentials midway between those of the film's equilibria with its two neighbouring solids. In rev-vdW-DF2's tests of this slab with Cl, CO and an adatom, a finer k-mesh than the energies' moved an energy of adsorption by up to 0.01 eV (0.8%), a wider cell (where the site was the same) by 0.008 eV (0.5%), and more held layers by 0.01 eV (0.7%), where the percentages are of those energies' mean size. By rev-vdW-DF2's static energies this ending would take up more Si even at the film's Si-poor limit, so a lone fragment here binds to a face that would probably be partly covered. The film is taken to be this form of the crystal, though it may grow in another, or be amorphous.", "method": "Plane-wave PAW DFT in our DFT code. rev-vdW-DF2 made the structures and vibrations, from starts that learned potentials proposed, and r²SCAN+rVV10, optB88-vdW and RPBE are single points on those structures. optB88-vdW is close kin to rev-vdW-DF2, so their agreement shows little, and RPBE has no dispersion, so it binds large fragments too weakly. A star marks what is adsorbed. Each fragment is alone in its cell on a clean face, where a film that grows is crowded and rough. Energies are electronic, with no zero-point energy unless they say so. The slab is Ti24Si48, with its lowest 36 atoms held, in a cell of 1.11 nm² by 25 Å, with a dipole correction. Its k-mesh is 2×2 shifted for structures and 3×3 shifted for energies, which are extrapolated from a Gaussian smearing of 0.2 eV. Each energy had a search for lower electronic states. rev-vdW-DF2's also tested for a magnet, and the other methods have spin only where it found one. Wavenumbers are with the slab held still, so by the reduced mass the stretch of a bond to one of its atoms is too low, by up to about half where that atom is much the lighter. Reactants and products are each at their lowest found, and apart, from runs that aren't among those timed here. Atoms count as bonded within 1.22 times the sum of their covalent radii plus 0.1 Å, and hollows of different stacking aren't told apart.", "search": "The learned potential PET-MAD began 18 scans and 40 guesses with the bonds half made, and refined the lowest, which it also tried at 24 other places. Another learned potential climbed from 32 copies of the lowest tops. DFT tried 3 of the lowest paths, and a lower one may exist. Moves between sites and conformers are taken to be faster than the step. One calculator jumped between all these structures, which is the likely cause of any warning on its trajectory's energy.", "known_errors": ["Against 15 barriers of small molecules on Ru, Rh, Ir and NiAl, derived from measurements (three are those of functionals that match molecular beams, one of them RPBE), the mean absolute error was 0.41 eV (46% of the mean size) in rev-vdW-DF2, 0.50 (55%) in r²SCAN+rVV10, 0.35 (39%) in optB88-vdW and 0.16 (18%) in RPBE. On average rev-vdW-DF2 put the 7 from the gas 0.56 eV (77%) too low, the 5 splittings on the surface 0.29 eV (31%) too low and the 3 recombinations 0.28 eV (22%) too high. In rev-vdW-DF2, 29 differences between them of over 0.2 eV (0.87 on average) were 58% off, and 86% had the right sign. So rev-vdW-DF2 missed our pass mark (0.2 eV and 25%, with differences under 50% off and 85% right in sign). RPBE met it. Trends between faces are barely tested. No measured case had a halogen, a precursor or a large ligand, or was on Mo or a silicide.", "In all 26 whole reactions that were checked against tabulated enthalpies (of metal halides, carbonyls and RuO₄), all four methods put the way from the gaseous precursor to the film too far uphill, by a mean 1.6 to 1.9 eV a molecule (47% to 57% of the mean size). Their spread doesn't show this error, and how it's shared among the steps is unknown.", "A random 162 steps were searched again on PET-MAD alone, about three times as hard and from another seed. In rev-vdW-DF2 its top was over 0.1 eV lower (about 14% of a typical barrier) in 24, and that much higher in 11. Only 10 of the lower ones were converged saddles that lead to the products, and those were at most 0.5 eV lower.", "As a test of the program alone, VASP made r²SCAN+rVV10 single points on the same structures for 1099 steps of smaller fragments without spin. Its barriers differed from our DFT code's by a mean 0.004 eV (0.6% of their mean size), and by at most 0.03."], "outcome": "The top is a saddle that was converged on DFT's forces, with a negative curvature along its mode. DFT relaxations from its two sides gave the structures before and after it. Those could stop at 0.05 eV/Å, so either may be a shelf and no true minimum.", "top_above_the_reactants_eV": {"rev-vdW-DF2": 0.57, "r²SCAN+rVV10": 0.7, "optB88-vdW": 0.61, "RPBE": 0.69, "range": "0.13 eV, 20% of their mean size (0.13 eV without RPBE)"}, "reaction_energy_eV": {"rev-vdW-DF2": 0.36, "r²SCAN+rVV10": 0.3, "optB88-vdW": 0.39, "RPBE": 0.41, "range": "0.11 eV, 30% of their mean size (0.09 eV without RPBE)", "signs": "agree"}, "rates": {"about": "By transition-state theory, at kT/h over the highest in free energy of the top and the two sides, with no tunnelling, diffusion or count of equivalent paths. Where two fragments meet, a constant is per site, and is to be multiplied by both coverages. The adsorbate's atoms vibrate harmonically on a rigid slab, with imaginary modes and those under 50 cm⁻¹ raised to that, which understates the entropy of what is loosely bound.", "°C": [200, 300, 400], "forward": {"rev-vdW-DF2_zero_point_change_to_the_top_eV": 0.03, "rev-vdW-DF2_prefactor_over_the_top_at_300_°C_per_s": "1.2e+12", "log10_rate_constant_per_s": {"rev-vdW-DF2": [5.8, 6.8, 7.6], "r²SCAN+rVV10": [4.4, 5.7, 6.7], "optB88-vdW": [5.3, 6.5, 7.3], "RPBE": [4.5, 5.8, 6.7], "range": [1.4, 1.1, 0.9], "range_without_RPBE": [1.4, 1.1, 0.9]}}, "backward": {"rev-vdW-DF2_zero_point_change_to_the_top_eV": -0.01, "rev-vdW-DF2_prefactor_over_the_top_at_300_°C_per_s": "3.0e+12", "log10_rate_constant_per_s": {"rev-vdW-DF2": [10.3, 10.6, 10.9], "r²SCAN+rVV10": [8.4, 9.1, 9.6], "optB88-vdW": [10.2, 10.6, 10.9], "RPBE": [9.6, 10.1, 10.5], "range": [1.9, 1.5, 1.3], "range_without_RPBE": [1.9, 1.5, 1.3]}}}, "in_rev-vdW-DF2": {"apart": {"Ti(CH2)(CH3)*": "Ti to 3 Si and 2 Ti; C to 1 Ti (×2)", "Ti(CH3)*": "Ti to 3 Si and 2 Ti; C to 1 Ti", "CH2*": "C to 1 Si and 2 Ti; H to 1 Ti"}, "along_the_path": {"before": {"eV_against_the_top_on_the_structures_mesh": -0.36, "parting_Ti1–C2_Å": 2.33, "bonded": "Ti to 2 Si and 3 Ti; C to 1 Si and 2 Ti; H to 1 Ti; C to 1 Ti"}, "top": {"eV_against_the_top_on_the_structures_mesh": 0.0, "parting_Ti1–C2_Å": 3.05, "bonded": "Ti to 3 Si and 2 Ti; C to 1 Si and 2 Ti; H to 1 Ti; C to 1 Ti"}, "after": {"eV_against_the_top_on_the_structures_mesh": -0.08, "parting_Ti1–C2_Å": 3.79, "bonded": "Ti to 3 Si and 2 Ti; C to 1 Si and 2 Ti; H to 1 Ti; C to 1 Ti"}}, "at_the_top": {"bonds_to_the_slab_Å": {"Ti1–Si(s)": [2.39, 2.7, 2.86], "Ti1–Ti(s)": [2.8, 2.81], "C2–Si(s)": [1.97], "C2–Ti(s)": [2.26, 2.32], "H4–Ti(s)": [2.11], "C5–Ti(s)": [2.34]}, "own_bonds_Å": {"C2–H3": 1.1, "C2–H4": 1.13, "Ti1–C5": 2.15, "C5–H6": 1.12, "C5–H7": 1.12, "C5–H8": 1.11}, "bader_charge_e": -0.6, "bader_charges_e": {"Ti1": 1.15, "C2": -1.21, "H3": 0.05, "H4": -0.03, "C5": -0.56, "H6": -0.02, "H7": 0.0, "H8": 0.01}, "work_function_eV": {"clean": 4.38, "with_it": 3.8}, "d_band_centre_of_the_bonded_atoms_when_clean_eV": 1.04, "largest_move_of_a_slab_atom_Å": 0.31, "wavenumbers_cm-1": "63 120 140 245 257 262 272 293 381 410 469 520 538 670 737 1168 1327 1363 1380 2655 2791 2844 2913 2973", "structure_Å": "Ti1 0.00 0.00 1.35; C2 3.05 -0.10 1.22; H3 3.32 0.39 2.17; H4 2.96 -1.18 1.52; C5 -1.38 -1.35 2.29; H6 -0.55 -1.71 2.94; H7 -2.06 -2.24 2.20; H8 -1.97 -0.58 2.84; Si(s) 0.43 -0.65 -0.91; Si(s) -2.14 0.60 -0.46; Si(s) -0.48 2.42 0.26; Ti(s) -1.65 -1.84 0.02; Ti(s) 1.95 1.31 -0.16; Ti(s) 2.87 -1.58 -0.55; Si(s) 4.55 0.32 0.02"}}, "doubts": ["Some of these results are doubtful; see the notes after them."], "notes_on_the_results": {"doubts": ["On a rigid slab the saddle has no imaginary mode, so its lowest one is left out of the rates."]}, "run_times": ["a search for a fragment's poses with the learned potential PET-MAD (80 atoms): 715 s on 16 vCPUs (Intel Xeon).", "a search for a step's saddles with the learned potential PET-MAD (80 atoms): 721 s on 16 vCPUs (AMD EPYC).", "rev-vdW-DF2 search for a saddle and its ends in our DFT code, with the learned potential PET-MAD choosing the steps (80 atoms): 698 s on 16 vCPUs (AMD EPYC).", "rev-vdW-DF2 relaxation of a slab in our DFT code (72 atoms): 31 s on 16 vCPUs (AMD EPYC).", "rev-vdW-DF2 single point on a slab in our DFT code, with a search for lower electronic states, 3 runs (72 to 80 atoms): 14 to 735 s each on 16 vCPUs (AMD EPYC, Intel Xeon).", "r²SCAN+rVV10 single point on a slab in our DFT code, with a search for lower electronic states, 2 runs (72 to 80 atoms): 104 to 118 s each on 16 vCPUs (AMD EPYC, Intel Xeon).", "optB88-vdW single point on a slab in our DFT code, with a search for lower electronic states, 2 runs (72 to 80 atoms): 31 to 106 s each on 16 vCPUs (AMD EPYC, Intel Xeon).", "RPBE single point on a slab in our DFT code, with a search for lower electronic states, 2 runs (72 to 80 atoms): 40 to 112 s each on 16 vCPUs (Intel Xeon).", "searches for saddles and their ends with a learned potential, and not DFT (80 atoms): 29 s on one shared H100.", "rev-vdW-DF2 force constants of an adsorbate by finite differences in our DFT code, 2 runs (80 atoms): 303 to 341 s each on 16 vCPUs (Intel Xeon)."]}